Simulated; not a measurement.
{"formula": "C14H28N2O4", "space_group": "P-1", "property": "relaxed structure and formation energy", "method": {"name": "r²SCAN+rVV10", "program": "dft", "known_error": "On molecular and organic crystals with hydrogen in our tests, none with a Hubbard U, it put 14 formation energies 0.1 eV per atom below their measured enthalpies, and made volumes 5% too small, on average. Its competing phases and elements may have used any of our builds. Put on one zero, their energies agreed within 0.13 meV per atom in nine of ten, but about one magnetic run in fifty ended in another state."}, "notes": ["The hull is built from a list of measured and predicted phases of these elements, in the same method. Most of those were relaxed by a learned potential and then loosely by DFT, which in a few left the potential's cell as it was.", "The formation energy leaves out zero-point energy, which matters with so much hydrogen, and in our tests those of compounds rich in N–H bonds lay 0.06 to 0.19 eV per atom below their measured enthalpies.", "The cohesive energy is relative to free atoms, and not to free molecules.", "An organic compound can lie far above the hull and still keep, since its bonds change only over high barriers.", "The groups are judged by their atoms' distances, and leave out bonds to metals.", "A label such as C1 counts that element's sites, in the structure's order.", "The formation energy is relative to graphite, H₂ molecules, O₂ molecules and N₂ molecules.", "Our list of phases has no other structure of this formula, so none was compared.", "In a crystal of molecules, the gap in r²SCAN+rVV10 was typically 35 to 45% narrower than by G₀W₀ in our tests."], "values": {"formation_energy_eV_per_atom": -0.333, "energy_above_hull_meV_per_atom": 91, "cohesive_energy_eV_per_atom": 4.38, "band_gap_eV": 3.17, "gap_is_direct": true, "least_direct_gap_eV": 3.17, "density_g_per_cm3": 1.26, "volume_Å3_per_atom": 7.94, "magnetic_order": "none", "covalent_groups_of_non_metals_per_formula_unit": {"C6H4O4": 1, "C4H12N": 2}, "dimensions_of_bonding": 0, "is_polar": false, "nearest_neighbours_Å": {"H–N": 1.03, "C–H": 1.09, "C–O": 1.26}, "neighbours": {"C1 and C2": "1 H at 1.09 Å and 2 C at 1.34 to 1.49 Å (C–C–C 123°)", "C3": "2 O at 1.26 and 1.27 Å (123° apart) and 1 C at 1.49 Å", "C4 and C7": "2 H at 1.09 to 1.10 Å (106 to 107° apart) and 2 C at 1.52 Å (C–C–C 112 to 113°)", "C5": "2 H at 1.09 Å (107° apart), 1 N at 1.48 Å and 1 C at 1.52 Å (N–C–C 111°)", "C6": "3 H at 1.09 Å and 1 C at 1.52 Å", "H1, H2, H3, H4, H5, H6, H7, H9, H11, H12 and H13": "1 C at 1.09 to 1.10 Å", "H8": "1 N at 1.06 Å, facing 1 O at 1.67 Å (N–H···O 171°)", "H10 and H14": "1 N at 1.03 to 1.05 Å, facing 1 O at 1.75 to 1.85 Å (N–H···O 149 to 168°)", "O1 and O2": "1 C at 1.26 to 1.27 Å", "N": "3 H (1 at 1.03, 1 at 1.05 and 1 at 1.06 Å) and 1 C at 1.48 Å"}, "lowest_mixture_of_other_formulas": [{"formula": "CH4", "space_group": "I-43m", "share_of_atoms": 0.365, "formation_energy_eV_per_atom": -0.258, "structure_is_from": "the Materials Project"}, {"formula": "NH3·H2O", "space_group": "Pbca", "share_of_atoms": 0.292, "formation_energy_eV_per_atom": -0.675}, {"formula": "C", "share_of_atoms": 0.219}, {"formula": "H2O", "space_group": "R-3", "share_of_atoms": 0.125, "formation_energy_eV_per_atom": -1.067, "structure_is_from": "the Materials Project"}], "energy_above_that_mixture_meV_per_atom": 91}, "measured": ["Measured at 296 K: a = 5.525 Å, b = 7.433 Å, c = 10.865 Å, α = 98.88°, β = 100.86° and γ = 104.38° (Matsumoto et al., Chemical Communications, 2001; COD 7123818). The relaxed volume is 8.1% smaller. In the measured cell, the relaxed fractional coordinates put every atom but H within 0.15 Å of its measured place, and every H within 0.25 Å. A measured place of H is often rough, above all where it was found with X-rays, which hardly see H and put it too near the atom that it is bonded to.", "Measured: volume 8.64 Å³/atom (296 K, diffraction)."], "structure": {"cell": {"a": 5.483, "b": 7.196, "c": 10.321, "alpha": 94.74, "beta": 100.52, "gamma": 105.95}, "sites": [["C", "2i", 0.0548, 0.2361, 0.1013], ["C", "2i", 0.0657, 0.9317, 0.9813], ["C", "2i", 0.0806, 0.6222, 0.86], ["C", "2i", 0.2283, 0.8567, 0.5844], ["C", "2i", 0.2818, 0.1771, 0.7228], ["C", "2i", 0.3441, 0.6909, 0.5591], ["C", "2i", 0.3992, 0.0133, 0.6979], ["H", "2i", 0.0361, 0.7977, 0.607], ["H", "2i", 0.0973, 0.1253, 0.7533], ["H", "2i", 0.1968, 0.9242, 0.4939], ["H", "2i", 0.2459, 0.246, 0.6338], ["H", "2i", 0.2616, 0.2723, 0.1429], ["H", "2i", 0.2734, 0.9686, 0.0219], ["H", "2i", 0.2301, 0.5893, 0.4705], ["H", "2i", 0.3592, 0.6118, 0.1978], ["H", "2i", 0.3519, 0.6104, 0.6443], ["H", "2i", 0.3852, 0.4475, 0.8474], ["H", "2i", 0.4092, 0.9254, 0.3246], ["H", "2i", 0.4296, 0.9459, 0.7885], ["H", "2i", 0.4574, 0.2524, 0.4552], ["H", "2i", 0.4954, 0.7166, 0.0812], ["O", "2i", 0.0535, 0.5323, 0.2161], ["O", "2i", 0.3239, 0.6628, 0.9043], ["N", "2i", 0.4602, 0.3315, 0.8284]], "relaxed_in": "r²SCAN+rVV10", "before_relaxation": {"source": "a measured one from the Crystallography Open Database", "space_group": "P-1", "cell": {"a": 5.525, "b": 7.433, "c": 10.865, "alpha": 98.88, "beta": 100.86, "gamma": 104.38}, "sites": [["C", "2i", 0.0508, 0.2387, 0.0946], ["C", "2i", 0.0656, 0.9307, 0.9809], ["C", "2i", 0.0842, 0.6182, 0.8675], ["C", "2i", 0.2412, 0.8501, 0.5902], ["C", "2i", 0.289, 0.168, 0.7283], ["C", "2i", 0.3575, 0.687, 0.5635], ["C", "2i", 0.407, 0.0078, 0.7026], ["H", "2i", 0.065, 0.8155, 0.61], ["H", "2i", 0.1131, 0.1236, 0.761], ["H", "2i", 0.208, 0.9055, 0.503], ["H", "2i", 0.2431, 0.2267, 0.646], ["H", "2i", 0.2524, 0.2761, 0.1209], ["H", "2i", 0.2556, 0.9741, 0.0034], ["H", "2i", 0.2615, 0.5966, 0.4818], ["H", "2i", 0.3715, 0.6214, 0.1933], ["H", "2i", 0.3735, 0.6256, 0.6498], ["H", "2i", 0.3895, 0.4256, 0.8467], ["H", "2i", 0.4309, 0.9491, 0.3237], ["H", "2i", 0.4411, 0.9529, 0.7853], ["H", "2i", 0.4505, 0.2504, 0.4412], ["H", "2i", 0.4915, 0.7094, 0.0883], ["O", "2i", 0.0491, 0.5371, 0.2037], ["O", "2i", 0.3248, 0.661, 0.9079], ["N", "2i", 0.4639, 0.3264, 0.8317]]}}, "notes_on_the_results": {"notes": ["DFT reaches this structure both by itself and after a learned potential has taken the relaxation's first steps. No distortion of lower symmetry was looked for, except any that an order of spins or orbitals brings, so the crystal may be unstable against one.", "Its volume ends 8% smaller than in the measured structure from which it began. The calculation leaves out thermal and zero-point expansion.", "The strongest bonds, judged by their lengths, form separate C₄H₁₂N and C₆H₄O₄ groups, and the shortest contact between those is H–O at 1.67 Å. Between atoms other than H it is O–N at 2.71 Å.", "No moments survive from a start with parallel spins.", "The band gap is direct, at the zone-boundary point k = (0.5, 0, −0.5). Here k is in the reciprocal axes of the conventional cell."]}, "run_times": {"relaxation_and_ground_state": ["The learned potential PET-MAD, first guess at the structure, which DFT may not use (48 atoms): 35 s on 4 vCPUs (AMD EPYC).", "r²SCAN+rVV10 single point, 2 runs (48 atoms, 24 k-points, spin-polarised): 6 to 7 s each on 16 vCPUs (AMD EPYC).", "r²SCAN+rVV10 relaxation, 5 runs (48 atoms): from 7 s (24 k-points, 2 steps) to 27 s (24 k-points, 16 steps) on 16 vCPUs (AMD EPYC), summing to 66 s.", "r²SCAN+rVV10 single point with band energies, 2 runs (48 atoms, 24 k-points): 4 s (bands at 31 k-points) and 12 s (bands at 108 k-points) on 16 vCPUs (AMD EPYC).", "Together these used 28 vCPU-minutes."]}}